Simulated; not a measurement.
{"formula": "LuNbO4", "space_group": "C2/c", "property": "Seebeck coefficient against doping and temperature", "of": {"carriers": "electrons"}, "method": {"name": "Boltzmann equation at a constant relaxation time, on HSE06's bands with spin–orbit coupling, as our own script fitted them to its levels and r²SCAN's", "program": "The DFT code and BoltzTraP2 26.3.1", "known_error": "In our only tests with gaps over 1 eV in r²SCAN, on three oxides and TiCoSb, whose gaps reach 2.2 eV, it fell short of all 14 measured coefficients, typically by a third."}, "notes": ["BoltzTraP2 interpolated the bands from 371 k-points that symmetry leaves distinct, and misses further points near the edges by about 2 meV.", "Each mass is that of one parabolic band with as many electrons and the same conductivity or Seebeck coefficient.", "The values without an axis are for grains of all orientations side by side. In so low a symmetry the axes are the conductivity's principal ones, which are found anew at each doping and temperature.", "While one sign of carrier conducts, the coefficient depends on how the relaxation time changes with energy, and not on its length. The second set of values has scattering in proportion to the density of states, which in doped crystals missed measurements by more, nearly always falling short, and sometimes had the wrong sign.", "Doping only moves the Fermi level in the static crystal's bands, which is crude at 10²¹ per cm³. Phonon drag and polarons are left out, and whether the crystal can be so doped or so heated isn't calculated.", "The remaining notes are on the crystal's structure and ground state.", "In a wide-gap oxide of Ti, V, Nb, Ta, Mo or W, the gap in r²SCAN is typically 0 to 15% below the measured edge of absorption, by our tests."], "caution": "Some of these results are doubtful; see the notes after them.", "values": {"net_doping_per_cm3": [1e+18, 1e+19, 1e+20, 1e+21], "seebeck_coefficient_microvolt_per_K": {"300 K": [-681, -483, -291, -135], "600 K": [-788, -590, -393, -204], "900 K": [-832, -634, -436, -240]}, "seebeck_coefficient_with_scattering_by_density_of_states_microvolt_per_K": {"300 K": [-599, -402, -210, -63], "600 K": [-708, -510, -314, -134], "900 K": [-770, -572, -374, -184]}, "seebeck_coefficient_by_axis_microvolt_per_K": {"best conducting": {"300 K": [-678, -480, -288, -139], "600 K": [-789, -591, -394, -206], "900 K": [-832, -634, -435, -240]}, "second": {"300 K": [-690, -492, -300, -139], "600 K": [-792, -593, -396, -206], "900 K": [-831, -633, -435, -238]}, "third": {"300 K": [-668, -470, -275, -97], "600 K": [-767, -569, -372, -188], "900 K": [-838, -640, -442, -253]}}, "conductivity_over_relaxation_time_1e18_per_ohm_m_s": {"300 K": [0.013, 0.13, 1.3, 11], "600 K": [0.01, 0.1, 1.0, 9.2], "900 K": [0.0078, 0.078, 0.78, 7.3]}, "conductivity_over_relaxation_time_by_axis_1e18_per_ohm_m_s": {"best conducting": {"300 K": [0.021, 0.21, 2.0, 18], "600 K": [0.016, 0.16, 1.6, 15], "900 K": [0.012, 0.12, 1.2, 12]}, "second": {"300 K": [0.014, 0.14, 1.4, 13], "600 K": [0.012, 0.12, 1.1, 11], "900 K": [0.009, 0.09, 0.9, 8.5]}, "third": {"300 K": [0.0044, 0.044, 0.43, 3.4], "600 K": [0.0028, 0.028, 0.28, 2.4], "900 K": [0.0021, 0.021, 0.21, 1.9]}}, "fermi_level_above_the_conduction_band_bottom_eV": {"300 K": [-0.14, -0.08, -0.02, 0.07], "600 K": [-0.35, -0.23, -0.11, 0.03], "900 K": [-0.58, -0.4, -0.22, -0.03]}, "conductivity_mass_in_electron_masses": {"300 K": [2.1, 2.1, 2.2, 2.5], "600 K": [2.8, 2.8, 2.8, 3.1], "900 K": [3.6, 3.6, 3.6, 3.9]}, "seebeck_mass_in_electron_masses": {"300 K": [4.3, 4.3, 4.4, 5.3], "600 K": [4.9, 4.9, 4.9, 5.0], "900 K": [4.6, 4.6, 4.6, 4.5]}, "highest_power_factor_over_relaxation_time_1e10_W_per_m_K2_s": {"300 K": 21, "600 K": 39, "900 K": 42}, "doping_at_that_power_factor_per_cm3": {"300 K": 1e+21, "600 K": 1e+21, "900 K": 1e+21}, "seebeck_coefficient_at_that_power_factor_microvolt_per_K": {"300 K": -135, "600 K": -204, "900 K": -240}, "gap_of_these_bands_eV": 5.23}, "structure": {"cell": {"a": 7.015, "b": 10.833, "c": 5.054, "beta": 132.18}, "sites": [["Lu", "4e", 0, 0.1282, 0.25], ["Nb", "4e", 0, 0.6098, 0.25], ["O", "8f", 0.1652, 0.2881, 0.6631], ["O", "8f", 0.2498, 0.0324, 0.7931]], "relaxed_in": "r²SCAN", "starting_structure": "a calculated one from the Materials Project"}, "ground_state": {"method": "r²SCAN", "program": "dft", "energy_above_hull_meV_per_atom": 0, "magnetic_order": "none"}, "notes_on_the_results": {"notes": ["The bands are r²SCAN's, corrected by a fit to HSE06's own levels at 56 k-points. Near the edges the fit misses a point that is left out of it by about 17 meV, on average.", "The bands have a gap of 5.23 eV, against a gap of 4.07 eV in r²SCAN with spin–orbit coupling.", "Within 0.3 eV of their bottom, the conduction bands have minima at a point near k = (0.1, 0, 0.4) (2 valleys), at the zone-boundary point k = (0, 1, 0) (one valley, 0.03 eV higher) and at the zone-boundary point k = (0, 1, 0) (one valley, 0.19 eV higher). Here k is in the reciprocal axes of the conventional cell. Near the valence band's top the fit misses one of HSE06's own levels by 57 meV. Valleys with a barrier of under 15 meV between them count as one.", "The highest power factor is sought among the dopings of 10¹⁷ to 10²¹ per cm³ that give the coefficient the carriers' own sign, and leave the Fermi level within 0.5 eV of the gap. At 300, 600 and 900 K it is still rising at one of those limits."]}, "run_times": {"this_property": ["r²SCAN+SOC single point with band energies, 6 runs (12 atoms, 75 k-points): from 17 s (bands at 14 k-points) to 52 s (bands at 97 k-points) on 16 vCPUs (AMD EPYC), summing to 4.0 min.", "Gaussian-process model of a hybrid's correction to the bands, 4 runs: 2 to 4 s each on 4 vCPUs (AMD EPYC), summing to 12 s.", "HSE06+SOC single point with band energies, 3 runs (12 atoms, 36 k-points, light settings): from 4.0 min (bands at 12 k-points) to 16 min (bands at 18 k-points) on 16 vCPUs, summing to 25 min.", "BoltzTraP2, band interpolation and Boltzmann transport (12 atoms, 10 bands, 371 irreducible k-points): 10 s on 4 vCPUs (AMD EPYC).", "BoltzTraP2, band interpolation and search for valleys (12 atoms, 10 bands, 371 irreducible k-points): 6 s on 4 vCPUs (AMD EPYC).", "Together these used 7.7 vCPU-hours."]}}